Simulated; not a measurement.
{"formula": "CmAlH6", "space_group": "R-3m", "property": "electric field gradients and quadrupole couplings", "method": {"name": "r²SCAN", "program": "dft", "known_error": "In our tests on 74 crystals, none a known magnet or with a U, 83 quadrupole couplings lay typically 10% from the measured ones, but small ones can be far off, and in four salts with nearly degenerate d orbitals Fe's Mössbauer splittings were mostly 1.6 to 3 times too large."}, "notes": ["The gradients are for atoms at rest. Vzz is the tensor's principal value of largest size. A coupling is the size of eQVzz/h, for the isotope's tabulated quadrupole moment Q (Stone, IAEA, INDC(NDS)-0833, 2021).", "Spin–orbit coupling is left out, which can move the gradients at and beside Cm. In our tests it moved some heavy elements' by next to nothing, and Bi's in Bi₂Se₃ by over half.", "The gradients are those of the magnetic state, whose order, uneven filling of the orbitals or slight distortion can give a site a gradient or an asymmetry that the structure's symmetry forbids. Where it makes a site's atoms differ, the largest is given. An NQR line leaves out the hyperfine field of that order, which would split it.", "Our tests had no ²H.", "The remaining notes are on the crystal's structure and ground state.", "Nearly all the compounds of Cm from which the hull is built are copies of like elements' compounds, so a missing competing phase is likelier than usual.", "The gap in r²SCAN is typically 20 to 30% too narrow, by our tests.", "With spin–orbit coupling a gap in r²SCAN is usually too narrow, so it needn't be nearer the real one than the gap without.", "r²SCAN can choose the wrong magnetic order, or give one to a crystal that really has none."], "structure": {"cell": {"a": 6.339, "c": 6.102}, "sites": [["Cm", "3a", 0, 0, 0], ["Al", "3b", 0, 0, 0.5], ["H", "18h", 0.1205, 0.8795, 0.6791]], "relaxed_in": "r²SCAN", "starting_structure": "a guess, made by putting other elements into another crystal's structure, with its cell estimated from like compounds, by learned potentials and a fit to DFT's volumes"}, "values": {"sites": {"Cm": {"Vzz_1e21_V_per_m2": null}, "Al": {"Vzz_1e21_V_per_m2": -1.88, "asymmetry": 0.0, "Vzz_axis": "along c", "isotope": "27Al", "quadrupole_coupling_size_MHz": 6.68, "highest_NQR_line_MHz": 2.0}, "H": {"Vzz_1e21_V_per_m2": 0.7, "asymmetry": 0.71, "isotope": "2H", "quadrupole_coupling_size_MHz": 0.049, "highest_NQR_line_MHz": 0.045}}}, "ground_state": {"method": "r²SCAN", "program": "dft", "energy_above_hull_meV_per_atom": 4, "magnetic_order": "antiferromagnetic"}, "notes_on_the_results": {"notes": ["In 10²¹ V/m², Vzz comes out as −0.71 (asymmetry 0.00) at Cm. That isn't given as a value, since the f shell may be partly filled, and this calculation can't be relied on for which of its orbitals are filled.", "By Löwdin's projections, Al's p orbital along the axis of Vzz holds 0.68 electrons, and the two across it 0.58 each on average. These counts move charge from anions to cations, so they compare only between sites with like neighbours, and to about 0.03 electron. In our tests an imbalance of under 0.2 electron followed the gradient poorly."]}, "run_times": {"this_property": ["r²SCAN single point with electric field gradients (16 atoms, 7×7×7 k-mesh, spin-polarised): 10 s on 16 vCPUs (Intel Xeon).", "r²SCAN single point (16 atoms, 7×7×7 k-mesh, spin-polarised): 6 s on 16 vCPUs (Intel Xeon).", "Together these used 4.3 vCPU-minutes."]}}